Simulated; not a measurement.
{"formula": "Zr3NiN", "space_group": "Cmcm", "property": "orbital make-up of the electronic states", "method": {"name": "r²SCAN, with Löwdin's projections of the states", "program": "our DFT code", "known_error": "In our tests on 61 crystals, our DFT code and VASP agreed within 0.05 eV on a centre and 1 point on a share nine times in ten, but another choice of orbitals often changes a share by 10 to 60% of itself, and typically moves a centre by 0.1 eV, or by 0.3 for an early metal's d and 0.7 for a metal's p."}, "notes": ["Our DFT code projects the states on free atoms' orbitals, made orthogonal by Löwdin's method, and our own script averages over energy, so counts and shares are approximate.", "A shell's centre is the mean energy of the middle 80% of its filled states, over all its element's atoms, and its marks are the means around their 10% and 90% points. Its count includes its share of the bonds, so a formally empty shell has one too.", "What a shell has below the lowest energy that is counted, as in the 2s bands of N, O and F, is left out, so its count can be short.", "Energies are from the Fermi level, and states are counted down to −12 eV. A shell may have gaps between its marks, so its centre is a mean and needn't be a level. Weight in a distant band can pull a mark far out, and the centre too.", "Densities of states are of both spins, and are converged to about 5%, except beside narrow peaks and in dips. Those at the Fermi level are averaged over about 0.1 eV, so beside a steep edge they take in its tail.", "The rest of the states lies in shells that aren't named, such as most elements' outer s, or in no orbital, as between the atoms. Most metals' empty p shells aren't projected on, so their neighbours' counts and shares take in part of that weight."], "values": {"filled_shells": {"Zr 4d": {"electrons_per_atom": 2.9, "centre_eV": -2.2, "lower_mark_eV": -5.0, "upper_mark_eV": -0.4}, "Ni 3d": {"electrons_per_atom": 8.8, "centre_eV": -2.34, "lower_mark_eV": -2.9, "upper_mark_eV": -1.2}, "N 2p": {"electrons_per_atom": 4.1, "centre_eV": -4.77, "lower_mark_eV": -5.7, "upper_mark_eV": -2.9}}, "states_at_the_fermi_level_per_eV_per_atom": 0.47, "mean_states_per_eV_per_atom_in_ranges_from_the_fermi_level": {"−1.5 to 0 eV": 0.75, "−0.3 to 0 eV": 0.52, "0 to 0.3 eV": 0.53, "0 to 1.5 eV": 0.67}, "shares_at_the_fermi_level_percent": {"Zr 4d": 69, "Ni 3d": 17, "N 2p": 2, "the rest": 12}, "states_at_the_fermi_level_per_eV_per_atom_of_its_element": {"Zr 4d": 0.54, "Ni 3d": 0.39, "N 2p": 0.052}}, "structure": {"cell": {"a": 3.309, "b": 11.093, "c": 8.8}, "sites": [["Zr", "4c", 0, 0.0648, 0.25], ["Zr", "8f", 0, 0.3684, 0.0616], ["Ni", "4c", 0, 0.7511, 0.25], ["N", "4a", 0, 0, 0]], "relaxed_in": "r²SCAN", "starting_structure": "a calculated one from the Alexandria database"}, "ground_state": {"method": "r²SCAN", "program": "our DFT code", "energy_above_hull_meV_per_atom": 0, "magnetic_order": "none"}, "notes_on_the_results": {"notes": ["Within 1.5 eV of the Fermi level the density of states, per eV and atom and averaged over about 0.1 eV, is highest (1.01) at −1.10 eV. Within 1.5 eV of the Fermi level it is lowest (0.38) at the upper end of that range."]}, "run_times": {"this_property": ["Our DFT code, r²SCAN single point with density of states (10 atoms, 484 k-points, 3,528-point k-mesh for the density of states): 41 s on 16 vCPUs (AMD EPYC)."]}}